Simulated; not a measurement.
{"formula": "AmSb3O9", "space_group": "Cmcm", "property": "magnetic ground state among collinear orders", "method": {"name": "r²SCAN", "program": "dft", "known_error": "On compounds of Ce, Yb and the actinides in our tests, it told rightly whether a magnet has a net moment or is an antiferromagnet in 29 of 41, and gave moments to 30 of 43 that have no magnetic order."}, "notes": ["The moments are spins alone, and a site's is that within a sphere whose radius is about 0.4 of its atom's shortest bond.", "The values with spin–orbit coupling rest on a further run, with no atom moved and the spins started along c. All the others leave it out.", "Nearly all the compounds of Am from which the hull is built are copies of like elements' compounds, so a missing competing phase is likelier than usual.", "A partly filled 5f shell has several states in r²SCAN, and a calculation can end in one that is up to 0.1 eV per atom above the lowest, with another gap and another ranking of the magnetic orders. In our tests against measurement, r²SCAN bound trivalent americium too weakly, by about 0.8 eV for each Am atom, and tetravalent by 0.4. So it can make americium divalent where it really isn't.", "The moments on americium are the spins alone, without the orbital moment. In trivalent americium, the usual kind, the orbital moment cancels the spin, so americium may really have no moment.", "r²SCAN puts the filled 5f levels of americium too high and the empty ones too low, so the real gap may be much wider than r²SCAN's, as it was by 1.5 to 2 eV in our tests of three dioxides.", "The ground state's two gaps alone don't show whether spin–orbit coupling has inverted the bands.", "With spin–orbit coupling a gap in r²SCAN is usually too narrow, unless the bands are inverted, so it needn't be nearer the real one than the gap without."], "caution": "Some of these results are doubtful; see the notes after them.", "values": {"magnetic_order": "ferromagnetic", "kind_of_order_is_decided_in_this_method": false, "net_moment_μB_per_formula_unit": 6.0, "magnetisation_T": 0.41, "site_moments_μB": {"Am": 5.51}, "with_spin_orbit": {"sizes_of_spin_moments_μB": {"Am": 5.34}, "net_spin_moment_μB_per_formula_unit": 5.86}, "without_it_on_the_same_k_points": {"sizes_of_spin_moments_μB": {"Am": 5.51}, "net_spin_moment_μB_per_formula_unit": 6.0}, "list_of_orders": [{"order": "parallel spins", "energy_meV_per_magnetic_atom": 0}, {"order": "spins opposed in half of the Am–Am pairs at 5.50 Å, half at 6.69 Å and none at 7.24 Å", "energy_meV_per_magnetic_atom": 0.3}, {"order": "spins opposed in none of the Am–Am pairs at 5.50 Å, half at 6.69 Å and half at 7.24 Å", "energy_meV_per_magnetic_atom": 0.5}, {"order": "spins opposed in all of the Am–Am pairs at 5.50 Å, all at 6.69 Å and none at 7.24 Å", "energy_meV_per_magnetic_atom": 0.5}]}, "structure": {"cell": {"a": 6.547, "b": 8.847, "c": 11.663}, "sites": [["Am", "4c", 0, 0.2571, 0.25], ["Sb", "4a", 0, 0, 0], ["Sb", "8f", 0, 0.3768, 0.5923], ["O", "4c", 0, 0.554, 0.25], ["O", "8f", 0, 0.1622, 0.6177], ["O", "8f", 0, 0.3957, 0.0751], ["O", "16h", 0.1951, 0.1147, 0.0996]], "relaxed_in": "r²SCAN", "starting_structure": "a guess, made by putting other elements into another crystal's structure, with its cell estimated from like compounds, by learned potentials and a fit to DFT's volumes"}, "ground_state": {"method": "r²SCAN", "program": "dft", "energy_above_hull_meV_per_atom": 0}, "notes_on_the_results": {"notes": ["By their coarse meshes of k-points, the list's energies can be several meV off.", "The lowest orders that were compared lie within 1 meV per magnetic atom of each other, so in this method the crystal would order only below about 10 K, if at all, unless other pairs of spins couple more strongly.", "The magnetic order is undecided, since the lowest states are too close to rank with confidence. One of them has opposed spins and no net moment, and the values are for another.", "This is the lowest state found from nine collinear starts. The list's distances and energies, per Am, are from rougher runs with fewer k-points, on the structure relaxed from parallel spins. With the full k-points, and relaxed only where that promised a gain, the best other state of short period (spins opposed in all of the pairs at 5.50 Å, all at 6.69 Å and none at 7.24 Å) lies 0.6 meV per Am higher. An order that turns over less often, as with two layers up and two down, or unevenly, as with one spin in four, lies closer to parallel spins, at +0.4 meV per Am with the full k-points, but isn't counted as the best other state. At least one more order whose period is longer than the shortest in its direction lies closer too, and isn't counted either. The gap depends on the order: in r²SCAN and on the same k-points, another state, with opposed spins and no net moment, has a gap that is 0.07 eV wider. In the rougher runs, an opposed order at +0.9 meV per Am has a gap in r²SCAN that is 0.17 eV wider than parallel spins'. The list leaves out further states, from +0.7 up."]}}